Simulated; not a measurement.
{"formula": "K3PtO2", "space_group": "Pnnm", "property": "magnetic ordering temperature, exchange couplings and magnons", "method": {"name": "r²SCAN fit to collinear orders' energies, with a classical Monte Carlo", "program": "The DFT code and UppASD 6.0.2", "known_error": "On insulators in our tests, it came within a quarter of the measured ordering temperature for 8 of 17, and was mostly too high."}, "notes": ["These values belong to the calculated collinear order, which may well not be the real one, and another order would have others.", "The couplings are from the energies of collinear orders, with the relaxed crystal held. 11 runs were made, in cells of up to 24 atoms. The k-meshes have 40 to 105 points.", "The Curie–Weiss temperature is much rougher than an ordering temperature, and can have the wrong sign where couplings compete.", "A coupling's neighbours are the number of such pairs that an atom of its first site has, on average.", "With the same couplings, quantum spins S would have mean-field and Curie–Weiss temperatures (S + 1)/S times as large as these classical ones.", "The values leave out spin–orbit coupling.", "The remaining notes are on the crystal's structure and ground state.", "The magnetic orders were compared without spin–orbit coupling, which is strong on Pt, and can change which is lowest.", "r²SCAN can choose the wrong magnetic order, or give one to a crystal that really has none."], "caution": "Some of these results are doubtful; see the notes after them.", "values": {"neel_temperature_K": 1.8, "mean_field_temperature_K": 4.6, "curie_weiss_temperature_K": 1.7, "model_keeps_the_order": true, "magnon_bandwidth_meV": 4.0, "fastest_magnon_speed_km_per_s": 0.88, "mean_spins_with_what_they_induce_μB": {"Pt": 1.0}, "chief_couplings": [{"pair": "Pt–Pt", "distance_Å": 4.34, "neighbours": 2, "spins": "opposed", "J_meV": -0.24}, {"pair": "Pt–Pt", "distance_Å": 5.76, "neighbours": 2, "spins": "parallel", "J_meV": 0.41}, {"pair": "Pt–Pt", "distance_Å": 6.42, "neighbours": 8, "spins": "half opposed", "J_meV": 0.0}, {"pair": "Pt–Pt", "distance_Å": 7.21, "neighbours": 4, "spins": "opposed", "J_meV": 0.03}]}, "structure": {"cell": {"a": 5.761, "b": 10.623, "c": 4.342}, "sites": [["K", "2a", 0, 0, 0], ["K", "4g", 0.3977, 0.2295, 0], ["Pt", "2c", 0, 0.5, 0], ["O", "4g", 0.2588, 0.6169, 0]], "relaxed_in": "r²SCAN", "starting_structure": "a calculated one from the Open Quantum Materials Database"}, "ground_state": {"method": "r²SCAN", "program": "dft", "energy_above_hull_meV_per_atom": 16, "magnetic_order": "antiferromagnetic", "kind_of_order_is_decided_in_this_method": false}, "notes_on_the_results": {"notes": ["They are fitted to E = −Σ J e·e over pairs of unit vectors, so a positive J favours parallel spins. There are 4 couplings, out to 7.2 Å, which take in those of longer bonds. The fit misses the energies by 0.00 meV per spin, where those energies span 1.3 meV per spin.", "All of one atom's couplings add up to: Pt +1.18 meV. In such a sum each counts as positive where it favours this order. In the model, parallel spins lie 0.37 meV per spin above this order, with the structure held.", "In the model this order is stable against every small turn, so no spiral, canting or other order lies lower.", "In one direction its order has next to no stiffness, since its layers or chains are hardly coupled or since couplings cancel, and a lone layer or chain of such spins never quite orders. So the Monte Carlo's figure is only an estimate: the temperature at which the order spreads across the finite sample that was simulated, or across one of its layers. Whether and where the real crystal orders would depend on its anisotropy and on quantum fluctuations, which are left out.", "The magnons are from linear spin-wave theory without anisotropy. The long waves' speed in the slowest direction couldn't be settled.", "The remaining notes are on the crystal's structure and ground state.", "The crystal lies 16 meV per atom above another structure of this formula, one built by analogy in space group P4_12_12.", "The magnetic order is undecided, since the lowest states are too close to rank with confidence.", "The gap depends on the order: in r²SCAN and on the same k-points, another state, with a net moment of 1.0 μB per formula unit, has a gap that is 0.12 eV narrower.", "Without a U, the gap in r²SCAN of a compound with moments on an open d shell can be several times too narrow."]}, "run_times": {"this_property": ["r²SCAN single point, 10 runs (spin-polarised): from 11 s (12 atoms, 105 k-points) to 32 s (24 atoms, 40 k-points) on 16 vCPUs (Intel Xeon), summing to 3.4 min.", "r²SCAN single point (12 atoms, 105 k-points, spin-polarised): 27 s on 4 vCPUs (Intel Xeon).", "UppASD, classical Heisenberg Monte Carlo temperature scan with the model's ground state and spin waves (4 spins and 32 couplings per cell, supercells of some thousands of spins): 25 s on 16 vCPUs (AMD EPYC).", "Together these used 63 vCPU-minutes."]}}